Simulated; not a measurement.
{"formula": "Zr3PS3", "space_group": "I4_132", "property": "band gap under pressure", "method": {"name": "r²SCAN, from cells of slightly less and more volume with the shape and atoms relaxed, at 0 K", "program": "dft", "known_error": "In our tests of r²SCAN on nine mostly stiff crystals without moments, the gap's dE/d ln V was on average 1.0 eV from the measured one and its dE/dP 7 meV per GPa, though a soft crystal's error per GPa can be many times that."}, "caution": "Some of these results are doubtful; see the notes after them.", "values": {"gap_slope_with_pressure_meV_per_GPa": -11.4, "gap_slope_with_log_volume_eV": 0.97, "least_direct_gap_slope_with_log_volume_eV": 0.51, "hydrostatic_bulk_modulus_GPa": 85.2}, "structure": {"cell": {"a": 10.423}, "sites": [["Zr", "24g", 0.125, 0.12, 0.37], ["P", "8a", 0.125, 0.125, 0.125], ["S", "24h", 0.125, 0.3762, 0.8738]], "relaxed_in": "r²SCAN", "starting_structure": "a calculated one from the Alexandria database"}, "ground_state": {"method": "r²SCAN", "program": "dft", "energy_above_hull_meV_per_atom": 0, "band_gap_eV": 0.12, "magnetic_order": "none"}, "notes_on_the_results": {"notes": ["With 1% less and more volume (steps of 0.01 in ln V), and the shape and atoms relaxed, the pressure changes by +0.87 and −0.83 GPa, which is a bulk modulus of 85.2 GPa.", "The r²SCAN gap changes by −9 meV when squeezed and by +10 meV when stretched, so dE/d ln V is 0.97 eV and dE/dP is −11.4 meV per GPa.", "The least direct gap changes by −5 meV when squeezed and by +5 meV when stretched, so its dE/d ln V is 0.51 eV and its dE/dP is −6.0 meV per GPa.", "A slope of under 1 eV in the volume is within the method's error, so even its sign is unsure.", "The remaining notes are on the crystal's structure and ground state.", "In r²SCAN, a gap as narrow as this crystal's is often half the real one, or less."]}, "run_times": {"this_property": ["r²SCAN relaxation in a fixed cell, 3 runs (28 atoms, 4×4×4 k-mesh): from 12 s to 18 s (both of those: 3 steps) on 16 vCPUs (AMD EPYC), summing to 48 s.", "r²SCAN single point with band energies, 3 runs (28 atoms, 4×4×4 k-mesh, bands at 23 k-points): 19 to 23 s each on 16 vCPUs (AMD EPYC), summing to 61 s.", "Together these used 29 vCPU-minutes."]}}